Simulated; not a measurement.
{"title": "The residual resistivity of Mo2N (fcc metal with ordered N in half of its octahedral holes) with Al on sites of Mo, 12.0 for each 100 of all its sites, which is 18% of its Mo sites", "composition, at.%": {"Mo": 54.7, "N": 33.3, "Al": 12.0}, "the perfect crystal": "Mo2N (fcc metal with ordered N in half of its octahedral holes), I4_1/amd (141)", "series": ["The residual resistivity of Mo2N (fcc metal with ordered N in half of its octahedral holes) with Al on sites of Mo", "The residual resistivity of Mo2N (fcc metal with ordered N in half of its octahedral holes) with defects, about 12 for each 100 of all the crystal's sites", "The residual resistivity of nitrides with Al on sites of the other element, about 12 for each 100 of all the crystal's sites"], "method": "The Kubo–Greenwood formula, summed by our own script on the levels and velocities of plane-wave PAW DFT in VASP 6.6.1, in r²SCAN, PBEsol and LDA, all on structures that PBEsol relaxed at 520 eV on 2×2×2 k-points. Each method has one self-consistent run on each cell, on 8 other inequivalent k-points, at 400 eV, with a Gaussian smearing of 0.1 eV and the PBE PAW datasets N, Al and Mo. The runs have no spin, and no moments were tried. A periodic cell conducts perfectly by itself, so each one's conductivity, as a mean over directions, was summed with an added scattering rate η of 0.1 to 0.5 eV (a Lorentzian's half width), and fitted to 1/(ρ + aη) + cη. The result is the cells' mean ρ, and the extrapolation is our own. The atoms are at rest, so it leaves out phonons, as well as grain boundaries, surfaces, spin–orbit coupling and localisation beyond the cell.", "structures found by": "Three supercells of different shapes each had 128 Mo and 64 N sites. In each, 23 random Mo atoms were replaced by Al. Each cell was shaken and relaxed on the learned potential PET-MAD, and PBEsol then relaxed its atoms and its cell. The disorder is frozen in, and wasn't annealed. We didn't calculate whether the crystal would hold so much, or would hold it in this form, so a real film may instead have other defects, clusters or a second phase.", "our tests": "We compared about 680 of our results with about 3 defects for each 100 sites, in PBEsol, with the dilute limit by another method and program, which they needn't match exactly. In hosts with ample carriers, about 530 defects with no spin gave a median of 0.99 times that limit, with four fifths between 0.78 and 1.22 times, and all between 0.3 and 2.5. Another 70 weak scatterers, whose limit is under 5 µΩ·cm, gave 0.8 to 2.3 times, and 34 that were run with spin 0.2 to 1.9. In semimetals and other hosts with few carriers, 46 gave 0.1 to 3.3 times. That leaves out the cases that we call unresolved and ten whose guests lay in another place, and no larger amount was compared. The functionals share these errors, so their spread is no bound on them.", "lab check": "This method narrowly passed its lab check on crystals. r²SCAN (or PBEsol, for three with moments) was off by a factor of 1.32 on average, where our limit for passing is 1.35, against the measured residual resistivities of 21 crystals with 2 to 26% of vacancies or solutes. It gave 0.6 to 1.3 times the measured value, but 3.5 times for one nitride whose perfect crystal is unstable. It put in the right order all ten pairs that differ only in amount, and whose measured values differ by over 20%. None had interstitials or exchanged atoms, and none was of NiAl, TiN, Ru, Mo, Rh or Ir.", "doubts": ["Some of these results are doubtful; see the notes after them."], "results": {"r²SCAN": {"the residual resistivity, in µΩ·cm": 142, "the same from each cell alone, µΩ·cm": [141, 138, 145], "the same from η of 0.2 to 0.6 eV, µΩ·cm": 142, "the same for the perfect crystal, which should give zero, µΩ·cm": 6.6, "states at the Fermi level, per eV and atom": 0.45, "the perfect crystal's states there": 0.51}, "PBEsol": {"the residual resistivity, in µΩ·cm": 137, "the same from each cell alone, µΩ·cm": [136, 134, 139], "the same from η of 0.2 to 0.6 eV, µΩ·cm": 137, "the same for the perfect crystal, which should give zero, µΩ·cm": 7.0, "states at the Fermi level, per eV and atom": 0.48, "the perfect crystal's states there": 0.54}, "LDA": {"the residual resistivity, in µΩ·cm": 136, "the same from each cell alone, µΩ·cm": [136, 134, 139], "the same from η of 0.2 to 0.6 eV, µΩ·cm": 136, "the same for the perfect crystal, which should give zero, µΩ·cm": 7.0, "states at the Fermi level, per eV and atom": 0.48, "the perfect crystal's states there": 0.54}}, "the methods' range, as % of their mean": 4, "the resistivity over the number of defects for each 100 of all the sites, µΩ·cm": {"r²SCAN": 12, "PBEsol": 11, "LDA": 11}, "each element's rough share of the states at the Fermi level within the atoms' spheres, in r²SCAN, %": {"Mo": 93, "N": 7, "Al": 1}, "the relaxed cells, in PBEsol": {"density, g/cm³": 8.6, "the perfect crystal's density, g/cm³": 9.58, "swelling over the perfect crystal with as many sites, % by volume (unsure by 0.5 points or more)": -1.9, "the largest principal strain of any cell against the perfect crystal, at equal volumes, % (unsure by up to 2 points)": 2.7, "rms move of the atoms from their sites, Å": 0.09, "shortest and typical distance from an atom of the first element to the nearest of the second, Å": {"Al–Al": [2.8, 2.86], "Al–N": [1.93, 1.98], "Al–Mo": [2.63, 2.72], "N–N": [2.63, 2.77], "N–Mo": [2.04, 2.08], "Mo–Mo": [2.54, 2.71]}}, "the first cell": {"vectors, Å": [[-6.305, -10.504, -3.95], [10.516, -6.299, -3.972], [2.088, -6.311, 11.895]], "atoms, Å": [["N", 2.11, -14.68, -3.85], ["N", 2.06, -12.74, -1.8], ["N", 2.16, -18.91, 4.1], ["N", 2.09, -16.86, 5.99], ["N", 4.2, -16.78, -0.12], ["N", 4.21, -14.75, 2.08], ["N", 6.32, -14.71, -3.96], ["N", 6.24, -12.57, -2.02], ["N", 6.29, -18.95, 3.88], ["N", 6.31, -16.8, 6.05], ["N", -4.19, -12.62, -0.06], ["N", 6.3, -16.77, -1.93], ["N", -2.1, -10.51, -3.93], ["N", -2.1, -8.43, -1.99], ["N", -2.19, -14.7, 4.0], ["N", -2.14, -12.62, 5.91], ["N", 0.08, -12.7, 0.0], ["N", 0.02, -10.5, 1.89], ["N", 2.07, -10.4, -4.12], ["N", 2.12, -8.43, -1.99], ["N", 2.1, -14.73, 3.79], ["N", 2.05, -12.57, 5.95], ["N", 4.27, -12.58, -0.12], ["N", 4.26, -10.5, 2.08], ["N", 6.24, -10.53, -3.95], ["N", 6.31, -8.4, -2.0], ["N", 6.27, -14.7, 3.95], ["N", 6.28, -12.6, 5.86], ["N", 8.57, -12.57, 0.05], ["N", 8.58, -10.49, 1.92], ["N", -2.09, -10.49, 4.05], ["N", 8.42, -14.71, 1.97], ["N", 0.03, -8.44, -0.08], ["N", 0.02, -6.27, 2.1], ["N", 0.01, -12.59, 7.92], ["N", 0.0, -10.55, 9.78], ["N", 2.09, -10.53, 4.09], ["N", 2.1, -8.36, 5.8], ["N", 4.22, -8.43, -0.16], ["N", 4.19, -6.32, 2.04], ["N", 4.21, -12.63, 7.97], ["N", 2.09, -4.19, -1.99], ["N", 6.25, -10.49, 4.0], ["N", 6.27, -8.41, 5.83], ["N", 8.48, -8.41, -0.01], ["N", 2.11, -16.81, -2.03], ["N", 8.42, -12.6, 8.07], ["N", 6.25, -4.17, -1.97], ["N", 10.52, -10.48, 4.06], ["N", 4.18, -19.0, 2.15], ["N", -0.01, -4.21, -0.12], ["N", 0.01, -2.09, 2.14], ["N", -0.03, -8.36, 8.1], ["N", 10.58, -12.58, 5.96], ["N", 2.05, -6.38, 3.94], ["N", 2.1, -4.16, 6.11], ["N", 4.22, -4.23, -0.1], ["N", -2.13, -12.62, -1.96], ["N", 4.18, -8.4, 7.99], ["N", -2.2, -16.83, 5.94], ["N", 6.25, -6.28, 3.96], ["N", 0.09, -14.7, 1.89], ["N", 2.07, -6.32, 11.77], ["N", 4.22, -14.69, -5.8], ["Al", 2.1, -14.73, -1.85], ["Al", 2.12, -14.77, 1.85], ["Al", 2.08, -18.94, 6.13], ["Al", 4.2, -18.98, 4.09], ["Al", 4.19, -16.75, 5.85], ["Al", 4.19, -12.63, -2.07], ["Al", 2.12, -12.42, 0.13], ["Al", 4.16, -10.49, -3.9], ["Al", 4.16, -14.7, 7.85], ["Al", 0.05, -6.41, 4.1], ["Al", -0.06, -10.49, 7.83], ["Al", 2.11, -8.43, 0.05], ["Al", 2.15, -8.42, 3.82], ["Al", 2.13, -10.48, 6.07], ["Al", 4.21, -4.2, -2.11], ["Al", 10.53, -8.31, 0.11], ["Al", 6.3, -6.26, -1.84], ["Al", 10.38, -10.56, 6.05], ["Al", -4.26, -14.6, 4.11], ["Al", 10.57, -10.44, 2.06], ["Al", 10.48, -14.67, 6.08], ["Al", 2.06, -6.45, 9.8], ["Al", -0.17, -14.73, -0.1], ["Mo", 4.19, -14.72, -3.74], ["Mo", 4.27, -14.67, -0.03], ["Mo", 2.14, -12.53, -3.9], ["Mo", -0.02, -12.59, -2.11], ["Mo", 4.23, -16.86, 1.97], ["Mo", 6.34, -16.72, 0.14], ["Mo", 6.32, -16.82, 3.93], ["Mo", 6.35, -14.68, -1.87], ["Mo", -2.07, -8.42, 0.1], ["Mo", -2.09, -8.38, 3.84], ["Mo", 6.29, -14.72, 1.86], ["Mo", 4.25, -12.59, -5.9], ["Mo", -2.12, -12.68, 8.0], ["Mo", 6.37, -12.61, -4.14], ["Mo", -4.18, -12.58, 2.05], ["Mo", -2.11, -12.57, 0.12], ["Mo", -2.06, -12.59, 3.82], ["Mo", 6.28, -18.81, 1.84], ["Mo", -2.07, -10.53, -1.86], ["Mo", 0.01, -10.54, -3.82], ["Mo", -0.05, -10.53, -0.17], ["Mo", -2.09, -10.52, 1.95], ["Mo", -2.05, -14.73, 6.1], ["Mo", -0.06, -14.73, 4.0], ["Mo", -0.07, -14.71, 7.82], ["Mo", -4.21, -8.39, -2.08], ["Mo", -0.03, -12.61, 2.09], ["Mo", 2.09, -12.64, 3.88], ["Mo", -0.03, -12.69, 5.8], ["Mo", 2.09, -10.58, -2.01], ["Mo", 4.31, -10.5, -0.02], ["Mo", 2.12, -10.49, 1.96], ["Mo", 1.97, -14.71, 5.88], ["Mo", 4.19, -14.69, 4.16], ["Mo", 0.02, -8.41, -2.16], ["Mo", 4.26, -12.61, 1.99], ["Mo", 6.38, -12.59, 0.06], ["Mo", 6.3, -12.61, 3.78], ["Mo", 4.18, -12.65, 5.86], ["Mo", 6.4, -10.47, -1.85], ["Mo", 8.38, -10.53, -3.98], ["Mo", 8.33, -10.49, -0.2], ["Mo", 6.38, -10.49, 1.92], ["Mo", 6.36, -14.69, 6.07], ["Mo", 8.39, -14.68, 4.09], ["Mo", 6.35, -8.41, -4.08], ["Mo", 4.22, -8.43, -2.24], ["Mo", 8.42, -12.61, 2.17], ["Mo", 10.43, -12.6, 3.83], ["Mo", 8.38, -12.61, 5.96], ["Mo", 8.35, -16.8, 2.18], ["Mo", 0.01, -10.58, 3.99], ["Mo", 8.42, -16.86, 5.86], ["Mo", -0.03, -8.39, 2.06], ["Mo", 0.04, -8.45, 5.99], ["Mo", -2.15, -6.32, -1.89], ["Mo", 2.11, -12.61, 8.06], ["Mo", -0.03, -6.32, 0.01], ["Mo", 8.38, -12.6, -2.03], ["Mo", 4.16, -10.61, 4.17], ["Mo", 4.2, -10.53, 7.79], ["Mo", 2.08, -10.64, 9.69], ["Mo", 4.27, -8.41, 1.97], ["Mo", 6.33, -8.43, 0.11], ["Mo", 6.36, -8.37, 3.76], ["Mo", 4.18, -8.34, 5.91], ["Mo", 2.08, -6.3, -1.83], ["Mo", 6.32, -12.6, 7.97], ["Mo", 4.21, -6.34, -0.07], ["Mo", 2.1, -6.28, 1.82], ["Mo", 6.3, -10.51, 6.07], ["Mo", 8.36, -10.49, 4.02], ["Mo", 8.35, -10.51, 7.84], ["Mo", 8.34, -8.38, 2.13], ["Mo", 4.1, -18.82, 0.07], ["Mo", 2.07, -18.86, 2.0], ["Mo", 10.49, -12.58, 8.13], ["Mo", 8.39, -6.29, -0.17], ["Mo", 6.31, -6.34, 1.82], ["Mo", 6.4, -21.02, 4.0], ["Mo", 2.09, -14.7, -5.97], ["Mo", -0.03, -4.19, 1.97], ["Mo", 2.09, -4.23, 0.09], ["Mo", 2.12, -4.23, 3.97], ["Mo", 2.06, -8.44, 7.92], ["Mo", 0.03, -2.13, 0.04], ["Mo", 8.42, -8.39, -2.11], ["Mo", 2.08, -6.26, 6.08], ["Mo", 4.14, -6.23, 4.11], ["Mo", 4.16, -6.3, 7.78], ["Mo", 4.12, -4.21, 1.99], ["Mo", 0.02, -14.7, -3.78], ["Mo", -2.11, -14.69, 1.93], ["Mo", 4.26, -8.43, 10.07], ["Mo", 6.3, -8.37, 7.92], ["Mo", -2.16, -12.63, -4.07], ["Mo", -4.22, -12.65, -2.12], ["Mo", -0.07, -16.83, 2.1], ["Mo", 2.07, -16.8, 0.09], ["Mo", 2.01, -16.79, 3.92], ["Mo", -0.06, -16.77, 5.88], ["Mo", 4.2, -16.78, -5.96], ["Mo", -4.2, -10.51, -3.88], ["Mo", -4.11, -10.52, -0.04], ["Mo", 4.2, -16.77, -2.19]]}, "notes_on_the_results": {"doubts": ["Even with no defects, the shaken crystal's atoms ended 0.11 Å (rms) from the sites that another functional gave, so the host is unstable, or its structure depends on the functional. Its own distortion is in these values and in the perfect crystal's.", "Even the perfect crystal changed its shape by 3% as it relaxed, from the one that another functional gave, and so may no longer have the named structure."]}, "run_times": ["relaxations with the learned potential PET-MAD, and not DFT, 4 runs (192 atoms): 27 to 38 s each on 4 vCPUs (AMD EPYC).", "PBEsol relaxation, in VASP, 4 runs (192 atoms): 1,771 to 3,224 s each on 32 vCPUs (AMD EPYC, Intel Xeon).", "r²SCAN single point with optical matrix elements, in VASP, 6 runs (192 atoms): 1,246 to 2,312 s each on 32 vCPUs (AMD EPYC).", "PBEsol single point with optical matrix elements, in VASP, 6 runs (192 atoms): 1,131 to 1,739 s each on 32 vCPUs (AMD EPYC).", "LDA single point with optical matrix elements, in VASP, 6 runs (192 atoms): 1,053 to 1,700 s each on 32 vCPUs (AMD EPYC, Intel Xeon)."]}